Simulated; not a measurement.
{"formula": "CeMg12", "space_group": "I4/mmm", "property": "Bader charges", "method": {"name": "r²SCAN, with Bader's analysis of the density", "program": "our DFT code", "known_error": "In our tests on over 100 crystals, our DFT code's and VASP's mean charges of an element differed by 0.01 e in the median, and by about 0.3 e at most, in perchlorates, where our DFT code's match a calculation with all the electrons."}, "notes": ["Sites are numbered by element in the order of the structure's list, and are given only where an element's atoms differ by 0.05 e or more.", "A Bader charge is not an oxidation state: in a salt it's usually smaller, and in an alloy it also counts how the atoms share the space.", "Our own script averages the atoms' charges, and gives any maximum of the density on a bond between two like atoms of a non-metal or metalloid to those atoms.", "Electrons between the atoms, as in an electride, count as an atom's unless the density has a maximum there.", "The remaining notes are on the crystal's structure and ground state.", "r²SCAN leaves the 4f electron of trivalent Ce at the Fermi level, which can make an insulator a metal. A partly filled 4f shell has several states in r²SCAN, and a calculation can end in one that is up to 0.1 eV per atom above the lowest.", "r²SCAN can give a metal moments that are too large, or that the real one lacks, and can choose the wrong order."], "caution": "The crystal's structure or ground state is in some doubt; see the notes after the results.", "values": {"mean_charges_e": {"Ce": 1.1, "Mg": 0.58}, "charges_of_unlike_sites_e": {"Mg1": 0.69, "Mg2": 0.46, "Mg3": 0.6}, "mean_basin_volumes_Å3": {"Ce": 29.7, "Mg": 17.0}, "electrons_outside_the_atoms_per_formula_unit": 8.09}, "structure": {"cell": {"a": 10.303, "c": 5.894}, "sites": [["Ce", "2a", 0, 0, 0], ["Mg", "8f", 0.25, 0.25, 0.25], ["Mg", "8i", 0.3524, 0, 0], ["Mg", "8j", 0.2862, 0.5, 0]], "relaxed_in": "r²SCAN", "starting_structure": "a calculated one from the Materials Project"}, "ground_state": {"method": "r²SCAN", "program": "our DFT code", "energy_above_hull_meV_per_atom": 0, "magnetic_order": "antiferromagnetic", "kind_of_order_is_decided_in_this_method": false}, "notes_on_the_results": {"notes": ["The density has maxima away from the nuclei, whose 8.09 electrons per formula unit belong to no atom.", "The basins leave out 25% of the cell, where the density is under 0.001 electrons per bohr³ or belongs to no atom.", "The remaining notes are on the crystal's structure and ground state.", "The magnetic order is undecided, since the lowest states are too close to rank with confidence."]}, "run_times": {"this_property": ["Our DFT code, r²SCAN single point with Bader charges (26 atoms, 160 k-points, spin-polarised): 7.7 min on 16 vCPUs (Intel Xeon)."]}}